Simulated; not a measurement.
{"series": "On InF₃(01-12), one In atom takes one tfac after another", "what_changes": "their number", "about": "These values are gathered from the members' own records, and the series may have further members that aren't given here. A pair of members is compared in the methods that have both. The methods disagree on it if two put it in opposite orders, each by more than any stated margin, and it's otherwise too close to tell if one is within that margin. Signs are counted likewise. A percentage is null where the mean size is within the margin. Agreement between methods doesn't show that they're right.", "quantities": [{"quantity": "the energy to take up the last ligand from its acid, in eV", "methods_and_checks": ["A model of a step in thermal atomic layer etching. Materials and reagents are varied systematically, so this pair needn't be a known or workable etch. Each value is the energy of its equation's right side less the left, so a large positive one is a very unfavourable step. What isn't in square brackets is a gas. Each gas is the one written molecule, though some would condense or form dimers, as those of Al and Ga do strongly. Plane-wave PAW DFT, with no zero-point terms. Learned potentials proposed the structures, r²SCAN+rVV10 converged them, and any other method is a single point on those. RPBE has no dispersion term, so can put a state that dispersion binds, as it does a large adsorbed molecule, far too high. This sort missed our check against the temperatures at which chlorosilanes and TiCl₄ begin to etch fluoride powders, which tests only an order. Over 17 cases, the energy of an atom's whole removal from one flat face in r²SCAN+rVV10 put 28 of 38 like pairs (74%) in the measured order, where the mark was 75% and chance gives 50%. Those cases rest on seven slabs, and no other ligand or sort of surface was tested. With two or more ligands on the atom, one search alone can miss a far lower form. "], "members": [{"member": "1", "note": "[surface] + Htfac → [In with 1 tfac] + HF. tfac is trifluoroacetylacetonate.", "r²SCAN+rVV10": -0.4, "HSE06-D3(BJ)": -0.41, "rev-vdW-DF2": -0.28, "RPBE": 0.39, "ωB97M-V": -0.47}, {"member": "2", "note": "[In with 1 tfac] + Htfac → [In with 2 tfac] + HF. With 2 tfac, 1 of the surface's own F has gone to a new site, and that state's energy includes this, on which the methods can differ much. tfac is trifluoroacetylacetonate. By a learned potential, the surface with 2 tfac on its In atom and 2 F fewer is metastable by about 0.3 eV.", "r²SCAN+rVV10": 0.1, "HSE06-D3(BJ)": 0.18, "rev-vdW-DF2": 0.25, "RPBE": 1.42, "ωB97M-V": 0.04}, {"member": "3", "note": "[In with 2 tfac] + Htfac → [In with 3 tfac] + HF. With 2 tfac, 1 of the surface's own F has gone to a new site, and that state's energy includes this, on which the methods can differ much. With 3 tfac, the In atom has moved 5.3 Å from its site, and is already partly removed. tfac is trifluoroacetylacetonate. By a learned potential, the surface with 3 tfac on its In atom and 3 F fewer is metastable by about 0.4 eV. Its own record lists a doubt.", "r²SCAN+rVV10": 0.46, "HSE06-D3(BJ)": 0.8, "rev-vdW-DF2": 0.56, "RPBE": 1.59, "ωB97M-V": 0.38}], "agreement": {"margin": 0.03, "all methods but RPBE": {"on_each_member's_sign": {"agree": 3, "disagree": 0}, "on_each_pair's_order": {"agree": 3, "disagree": 0}}, "all methods": {"on_each_member's_sign": {"agree": 2, "disagree": 1}, "on_each_pair's_order": {"agree": 3, "disagree": 0}}, "HSE06-D3(BJ) against r²SCAN+rVV10": {"on_each_member's_sign": {"agree": 3, "disagree": 0}, "on_each_pair's_order": {"agree": 3, "disagree": 0}, "mean_difference": 0.137, "mean_absolute_difference_as_percent_of_the_mean_size": 44.8, "mean_absolute_difference_in_changes_between_members_as_percent_of_their_mean_size": 40.7}, "rev-vdW-DF2 against r²SCAN+rVV10": {"on_each_member's_sign": {"agree": 3, "disagree": 0}, "on_each_pair's_order": {"agree": 3, "disagree": 0}, "mean_difference": 0.123, "mean_absolute_difference_as_percent_of_the_mean_size": 38.5, "mean_absolute_difference_in_changes_between_members_as_percent_of_their_mean_size": 5.8}, "ωB97M-V against r²SCAN+rVV10": {"on_each_member's_sign": {"agree": 3, "disagree": 0}, "on_each_pair's_order": {"agree": 3, "disagree": 0}, "mean_difference": -0.07, "mean_absolute_difference_as_percent_of_the_mean_size": 21.9, "mean_absolute_difference_in_changes_between_members_as_percent_of_their_mean_size": 2.3}, "RPBE against r²SCAN+rVV10": {"on_each_member's_sign": {"agree": 2, "disagree": 1}, "on_each_pair's_order": {"agree": 3, "disagree": 0}, "mean_difference": 1.08, "mean_absolute_difference_as_percent_of_the_mean_size": 337.5, "mean_absolute_difference_in_changes_between_members_as_percent_of_their_mean_size": 61.6}}}, {"quantity": "the energy for the atom to leave with its ligands, in eV", "methods_and_checks": ["A model of a step in thermal atomic layer etching. Materials and reagents are varied systematically, so this pair needn't be a known or workable etch. Each value is the energy of its equation's right side less the left, so a large positive one is a very unfavourable step. What isn't in square brackets is a gas. Each gas is the one written molecule, though some would condense or form dimers, as those of Al and Ga do strongly. Plane-wave PAW DFT, with no zero-point terms. Learned potentials proposed the structures, r²SCAN+rVV10 converged them, and any other method is a single point on those. RPBE has no dispersion term, so can put a state that dispersion binds, as it does a large adsorbed molecule, far too high. This sort missed our check against the temperatures at which chlorosilanes and TiCl₄ begin to etch fluoride powders, which tests only an order. Over 17 cases, the energy of an atom's whole removal from one flat face in r²SCAN+rVV10 put 28 of 38 like pairs (74%) in the measured order, where the mark was 75% and chance gives 50%. Those cases rest on seven slabs, and no other ligand or sort of surface was tested. With two or more ligands on the atom, one search alone can miss a far lower form. "], "members": [{"member": "1", "note": "[In with 1 tfac] → [vacancy] + InF₂(tfac).", "r²SCAN+rVV10": 4.41, "HSE06-D3(BJ)": 3.98, "rev-vdW-DF2": 3.45, "RPBE": 1.59, "ωB97M-V": 4.26}, {"member": "2", "note": "[In with 2 tfac] → [vacancy] + InF(tfac)₂. With 2 tfac, 1 of the surface's own F has gone to a new site, and that state's energy includes this, on which the methods can differ much. By a learned potential, the surface with 2 tfac on its In atom and 2 F fewer is metastable by about 0.3 eV.", "r²SCAN+rVV10": 3.84, "HSE06-D3(BJ)": 3.36, "rev-vdW-DF2": 2.88, "RPBE": 0.05, "ωB97M-V": 3.71}, {"member": "3", "note": "[In with 3 tfac] → [vacancy] + In(tfac)₃. With 3 tfac, the In atom has moved 5.3 Å from its site, and is already partly removed. By a learned potential, the surface with 3 tfac on its In atom and 3 F fewer is metastable by about 0.4 eV. Its own record lists a doubt.", "r²SCAN+rVV10": 2.85, "HSE06-D3(BJ)": 2.11, "rev-vdW-DF2": 1.94, "RPBE": -1.56, "ωB97M-V": 2.77}], "agreement": {"margin": 0.03, "all methods but RPBE": {"on_each_member's_sign": {"agree": 3, "disagree": 0}, "on_each_pair's_order": {"agree": 3, "disagree": 0}}, "all methods": {"on_each_member's_sign": {"agree": 2, "disagree": 1}, "on_each_pair's_order": {"agree": 3, "disagree": 0}}, "HSE06-D3(BJ) against r²SCAN+rVV10": {"on_each_member's_sign": {"agree": 3, "disagree": 0}, "on_each_pair's_order": {"agree": 3, "disagree": 0}, "mean_difference": -0.55, "mean_absolute_difference_as_percent_of_the_mean_size": 14.9, "mean_absolute_difference_in_changes_between_members_as_percent_of_their_mean_size": 19.9}, "rev-vdW-DF2 against r²SCAN+rVV10": {"on_each_member's_sign": {"agree": 3, "disagree": 0}, "on_each_pair's_order": {"agree": 3, "disagree": 0}, "mean_difference": -0.943, "mean_absolute_difference_as_percent_of_the_mean_size": 25.5, "mean_absolute_difference_in_changes_between_members_as_percent_of_their_mean_size": 3.2}, "ωB97M-V against r²SCAN+rVV10": {"on_each_member's_sign": {"agree": 3, "disagree": 0}, "on_each_pair's_order": {"agree": 3, "disagree": 0}, "mean_difference": -0.12, "mean_absolute_difference_as_percent_of_the_mean_size": 3.2, "mean_absolute_difference_in_changes_between_members_as_percent_of_their_mean_size": 4.5}, "RPBE against r²SCAN+rVV10": {"on_each_member's_sign": {"agree": 2, "disagree": 1}, "on_each_pair's_order": {"agree": 3, "disagree": 0}, "mean_difference": -3.67, "mean_absolute_difference_as_percent_of_the_mean_size": 99.3, "mean_absolute_difference_in_changes_between_members_as_percent_of_their_mean_size": 101.9}}}, {"quantity": "the energy of the whole removal from this site, in eV", "methods_and_checks": ["A model of a step in thermal atomic layer etching. Materials and reagents are varied systematically, so this pair needn't be a known or workable etch. Each value is the energy of its equation's right side less the left, so a large positive one is a very unfavourable step. What isn't in square brackets is a gas. Each gas is the one written molecule, though some would condense or form dimers, as those of Al and Ga do strongly. Plane-wave PAW DFT, with no zero-point terms. Learned potentials proposed the structures, r²SCAN+rVV10 converged them, and any other method is a single point on those. RPBE has no dispersion term, so can put a state that dispersion binds, as it does a large adsorbed molecule, far too high. This sort missed our check against the temperatures at which chlorosilanes and TiCl₄ begin to etch fluoride powders, which tests only an order. Over 17 cases, the energy of an atom's whole removal from one flat face in r²SCAN+rVV10 put 28 of 38 like pairs (74%) in the measured order, where the mark was 75% and chance gives 50%. Those cases rest on seven slabs, and no other ligand or sort of surface was tested. With two or more ligands on the atom, one search alone can miss a far lower form. "], "members": [{"member": "1", "note": "[surface] + Htfac → [vacancy] + InF₂(tfac) + HF.", "r²SCAN+rVV10": 4.01, "HSE06-D3(BJ)": 3.57, "rev-vdW-DF2": 3.17, "RPBE": 1.98, "ωB97M-V": 3.79}, {"member": "2", "note": "[surface] + 2 Htfac → [vacancy] + InF(tfac)₂ + 2 HF.", "r²SCAN+rVV10": 3.54, "HSE06-D3(BJ)": 3.13, "rev-vdW-DF2": 2.84, "RPBE": 1.86, "ωB97M-V": 3.27}, {"member": "3", "note": "[surface] + 3 Htfac → [vacancy] + In(tfac)₃ + 3 HF. Its own record lists a doubt.", "r²SCAN+rVV10": 3.02, "HSE06-D3(BJ)": 2.69, "rev-vdW-DF2": 2.46, "RPBE": 1.85, "ωB97M-V": 2.71}], "agreement": {"margin": 0.03, "all methods but RPBE": {"on_each_member's_sign": {"agree": 3, "disagree": 0}, "on_each_pair's_order": {"agree": 3, "disagree": 0}}, "all methods": {"on_each_member's_sign": {"agree": 3, "disagree": 0}, "on_each_pair's_order": {"agree": 2, "disagree": 0, "too_close_to_tell": 1}}, "HSE06-D3(BJ) against r²SCAN+rVV10": {"on_each_member's_sign": {"agree": 3, "disagree": 0}, "on_each_pair's_order": {"agree": 3, "disagree": 0}, "mean_difference": -0.393, "mean_absolute_difference_as_percent_of_the_mean_size": 11.2, "mean_absolute_difference_in_changes_between_members_as_percent_of_their_mean_size": 11.1}, "rev-vdW-DF2 against r²SCAN+rVV10": {"on_each_member's_sign": {"agree": 3, "disagree": 0}, "on_each_pair's_order": {"agree": 3, "disagree": 0}, "mean_difference": -0.7, "mean_absolute_difference_as_percent_of_the_mean_size": 19.9, "mean_absolute_difference_in_changes_between_members_as_percent_of_their_mean_size": 28.3}, "ωB97M-V against r²SCAN+rVV10": {"on_each_member's_sign": {"agree": 3, "disagree": 0}, "on_each_pair's_order": {"agree": 3, "disagree": 0}, "mean_difference": -0.267, "mean_absolute_difference_as_percent_of_the_mean_size": 7.6, "mean_absolute_difference_in_changes_between_members_as_percent_of_their_mean_size": 9.1}, "RPBE against r²SCAN+rVV10": {"on_each_member's_sign": {"agree": 3, "disagree": 0}, "on_each_pair's_order": {"agree": 2, "disagree": 0, "too_close_to_tell": 1}, "mean_difference": -1.63, "mean_absolute_difference_as_percent_of_the_mean_size": 46.2, "mean_absolute_difference_in_changes_between_members_as_percent_of_their_mean_size": 86.9}}}, {"quantity": "the energy of the whole removal from the bulk crystal, in eV", "methods_and_checks": ["A model of a step in thermal atomic layer etching. Materials and reagents are varied systematically, so this pair needn't be a known or workable etch. Each value is the energy of its equation's right side less the left, so a large positive one is a very unfavourable step. What isn't in square brackets is a gas. Each gas is the one written molecule, though some would condense or form dimers, as those of Al and Ga do strongly. Plane-wave PAW DFT, with no zero-point terms. Learned potentials proposed the structures, r²SCAN+rVV10 converged them, and any other method is a single point on those. RPBE has no dispersion term, so can put a state that dispersion binds, as it does a large adsorbed molecule, far too high. This sort missed our check against the temperatures at which chlorosilanes and TiCl₄ begin to etch fluoride powders, which tests only an order. Over 17 cases, the energy of an atom's whole removal from one flat face in r²SCAN+rVV10 put 28 of 38 like pairs (74%) in the measured order, where the mark was 75% and chance gives 50%. Those cases rest on seven slabs, and no other ligand or sort of surface was tested. With two or more ligands on the atom, one search alone can miss a far lower form. "], "members": [{"member": "1", "note": "[In's share of the crystal] + Htfac → InF₂(tfac) + HF.", "r²SCAN+rVV10": 2.83, "HSE06-D3(BJ)": 2.49, "rev-vdW-DF2": 2.26, "RPBE": 1.43, "ωB97M-V": 2.62}, {"member": "2", "note": "[In's share of the crystal] + 2 Htfac → InF(tfac)₂ + 2 HF.", "r²SCAN+rVV10": 2.35, "HSE06-D3(BJ)": 2.05, "rev-vdW-DF2": 1.93, "RPBE": 1.31, "ωB97M-V": 2.11}, {"member": "3", "note": "[In's share of the crystal] + 3 Htfac → In(tfac)₃ + 3 HF. Its own record lists a doubt.", "r²SCAN+rVV10": 1.83, "HSE06-D3(BJ)": 1.61, "rev-vdW-DF2": 1.55, "RPBE": 1.3, "ωB97M-V": 1.55}], "agreement": {"margin": 0.03, "all methods but RPBE": {"on_each_member's_sign": {"agree": 3, "disagree": 0}, "on_each_pair's_order": {"agree": 3, "disagree": 0}}, "all methods": {"on_each_member's_sign": {"agree": 3, "disagree": 0}, "on_each_pair's_order": {"agree": 2, "disagree": 0, "too_close_to_tell": 1}}, "HSE06-D3(BJ) against r²SCAN+rVV10": {"on_each_member's_sign": {"agree": 3, "disagree": 0}, "on_each_pair's_order": {"agree": 3, "disagree": 0}, "mean_difference": -0.287, "mean_absolute_difference_as_percent_of_the_mean_size": 12.3, "mean_absolute_difference_in_changes_between_members_as_percent_of_their_mean_size": 12.0}, "rev-vdW-DF2 against r²SCAN+rVV10": {"on_each_member's_sign": {"agree": 3, "disagree": 0}, "on_each_pair's_order": {"agree": 3, "disagree": 0}, "mean_difference": -0.423, "mean_absolute_difference_as_percent_of_the_mean_size": 18.1, "mean_absolute_difference_in_changes_between_members_as_percent_of_their_mean_size": 29.0}, "ωB97M-V against r²SCAN+rVV10": {"on_each_member's_sign": {"agree": 3, "disagree": 0}, "on_each_pair's_order": {"agree": 3, "disagree": 0}, "mean_difference": -0.243, "mean_absolute_difference_as_percent_of_the_mean_size": 10.4, "mean_absolute_difference_in_changes_between_members_as_percent_of_their_mean_size": 7.0}, "RPBE against r²SCAN+rVV10": {"on_each_member's_sign": {"agree": 3, "disagree": 0}, "on_each_pair's_order": {"agree": 2, "disagree": 0, "too_close_to_tell": 1}, "mean_difference": -0.99, "mean_absolute_difference_as_percent_of_the_mean_size": 42.4, "mean_absolute_difference_in_changes_between_members_as_percent_of_their_mean_size": 87.0}}}]}